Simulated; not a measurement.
{"formula": "SrPdTl2", "space_group": "Cmcm", "property": "relaxed structure and formation energy", "method": {"name": "r²SCAN", "program": "our DFT code", "known_error": "On alloys and other crystals with few anions or none in our tests, it missed measured formation enthalpies by 0.05 eV per atom and volumes by 1.5% on average. Its competing phases and elements may have used one too. Put on one zero, their energies agreed within 0.13 meV per atom in nine of ten, but about one magnetic run in fifty ended in another state."}, "notes": ["A learned potential took the relaxation's first steps, and DFT finished it. No distortion of lower symmetry was looked for, except any that an order of spins or orbitals brings, so the crystal may be unstable against one.", "The values with spin–orbit coupling rest on a further run, with no atom moved. All the others leave it out. In our tests on six compounds, our DFT code and VASP differed by 0.01 eV per atom on average in the coupling's effect on the formation energy.", "The hull is built from a list of measured and predicted phases of these elements, in the same method. Most of those were relaxed by a learned potential and then loosely by DFT, which in a few left the potential's cell as it was.", "In our tests the cohesive energies of 22 transition metals missed by 0.4 eV per atom on average, and a compound carries its elements' errors in proportion.", "Without spin–orbit coupling, which lowers free atoms of Tl, Pb, Bi and Po, the cohesive energy is too high.", "The states at the Fermi level are averaged over about 0.1 eV.", "Our list of phases has no other structure of this formula, so none was compared."], "values": {"formation_energy_eV_per_atom": -0.492, "energy_above_hull_meV_per_atom": 0, "cohesive_energy_eV_per_atom": 3.01, "band_gap_eV": 0.0, "states_at_fermi_level_per_eV_per_atom": 0.53, "unenhanced_sommerfeld_coefficient_mJ_per_K2_per_mol_of_atoms": 1.26, "density_g_per_cm3": 9.68, "volume_Å3_per_atom": 25.84, "magnetic_order": "none", "formation_energy_with_spin_orbit_eV_per_atom": -0.522, "band_gap_with_spin_orbit_eV": 0.0, "states_at_fermi_level_with_spin_orbit_per_eV_per_atom": 0.47, "dimensions_of_bonding": 3, "is_polar": false, "nearest_neighbours_Å": {"Pd–Tl": 2.89, "Sr–Pd": 3.16}, "neighbours": {"Sr": "3 Pd (1 at 3.16 and 2 at 3.31 Å) and 10 Tl (4 at 3.47, 2 at 3.62 and 4 at 3.65 Å)", "Pd": "6 Tl (4 at 2.89 and 2 at 2.90 Å) and 3 Sr (1 at 3.16 and 2 at 3.31 Å)", "Tl": "3 Pd (2 at 2.89 and 1 at 2.90 Å), 4 Tl (1 at 3.28, 2 at 3.32 and 1 at 3.40 Å) and 5 Sr (2 at 3.47, 1 at 3.62 and 2 at 3.65 Å)"}, "lowest_mixture_of_other_formulas": [{"formula": "Sr3Pd6Tl5", "space_group": "Immm", "share_of_atoms": 0.389, "formation_energy_eV_per_atom": -0.507, "structure_is_from": "Alexandria"}, {"formula": "SrTl2", "space_group": "P6_3/mmc", "share_of_atoms": 0.333, "formation_energy_eV_per_atom": -0.447, "structure_is_from": "the Materials Project"}, {"formula": "Sr2Pd3Tl5", "space_group": "Cmc2_1", "share_of_atoms": 0.278, "formation_energy_eV_per_atom": -0.431, "structure_is_from": "Alexandria"}], "energy_above_that_mixture_meV_per_atom": -26}, "measured": ["Measured at an unlisted temperature: a = 4.496 Å, b = 11.008 Å and c = 8.148 Å (Liu and Corbett, Inorganic Chemistry, 2003; COD 4313943). The relaxed volume is 2.5% larger. In the measured cell, the relaxed fractional coordinates put every atom within 0.01 Å of its measured place.", "Measured: volume 25.20 Å³/atom (273 K, diffraction)."], "structure": {"cell": {"a": 4.482, "b": 11.188, "c": 8.244}, "sites": [["Sr", "4c", 0, 0.0643, 0.25], ["Pd", "4c", 0, 0.7814, 0.25], ["Tl", "8f", 0, 0.3528, 0.0513]], "relaxed_in": "r²SCAN", "before_relaxation": {"source": "a measured one from the Crystallography Open Database", "space_group": "Cmcm", "cell": {"a": 4.496, "b": 11.008, "c": 8.148}, "sites": [["Sr", "4c", 0, 0.0652, 0.25], ["Pd", "4c", 0, 0.7817, 0.25], ["Tl", "8f", 0, 0.3533, 0.0516]]}}, "notes_on_the_results": {"notes": ["The formation energy is relative to fcc Sr (ferromagnetic in r²SCAN, unlike the real metal; the moments lower it by about 8 meV per atom), fcc Pd (ferromagnetic in r²SCAN, unlike the real metal; the moments lower it by about 10 meV per atom) and hcp Tl.", "The relaxed crystal is itself among the listed phases, one from the Materials Project, and the Materials Project or the COD lists a sample in its space group.", "No moments survive from a start with parallel spins."]}, "run_times": {"relaxation_and_ground_state": ["Our DFT code, r²SCAN single point, 4 runs (8 atoms): from 11 s (192 k-points, light settings) to 20 s (480 k-points) on 4 vCPUs (AMD EPYC), summing to 64 s.", "Our DFT code, r²SCAN relaxation, 2 runs (8 atoms): 11 s (240 k-points, 7 steps) and 14 s (480 k-points, 5 steps) on 16 vCPUs (AMD EPYC).", "Our DFT code, r²SCAN single point with band energies (8 atoms, 240 k-points, bands at 193 k-points): 14 s on 16 vCPUs (AMD EPYC).", "Our DFT code, r²SCAN single point with density of states (8 atoms, 108 k-points, 864-point k-mesh for the density of states): 7 s on 16 vCPUs (AMD EPYC).", "Our DFT code, r²SCAN+SOC single point with density of states (8 atoms, 108 k-points, 864-point k-mesh for the density of states): 26 s on 16 vCPUs (AMD EPYC).", "Together these used 23 vCPU-minutes."]}}